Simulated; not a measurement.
{"formula": "MgPdAgIn", "space_group": "F-43m", "property": "Bader charges", "method": {"name": "r²SCAN, with Bader's analysis of the density", "program": "our DFT code", "known_error": "In our tests on over 100 crystals, our DFT code's and VASP's mean charges of an element differed by 0.01 e in the median, and by about 0.3 e at most, in perchlorates, where our DFT code's match a calculation with all the electrons."}, "notes": ["A Bader charge is not an oxidation state: in a salt it's usually smaller, and in an alloy it also counts how the atoms share the space.", "Our own script averages the atoms' charges, and gives any maximum of the density on a bond between two like atoms of a non-metal or metalloid to those atoms.", "Electrons between the atoms, as in an electride, count as an atom's unless the density has a maximum there."], "structure": {"cell": {"a": 6.549}, "sites": [["Mg", "4a", 0, 0, 0], ["Pd", "4c", 0.25, 0.25, 0.25], ["Ag", "4d", 0.75, 0.75, 0.75], ["In", "4b", 0.5, 0.5, 0.5]], "relaxed_in": "r²SCAN", "starting_structure": "a calculated one from the Open Quantum Materials Database"}, "values": {"mean_charges_e": {"Mg": 1.6, "Pd": -1.16, "Ag": -0.69, "In": 0.25}, "mean_basin_volumes_Å3": {"Mg": 5.9, "Pd": 23.6, "Ag": 21.7, "In": 19.1}}, "ground_state": {"method": "r²SCAN", "program": "our DFT code", "energy_above_hull_meV_per_atom": 9, "magnetic_order": "none"}, "run_times": {"this_property": ["Our DFT code, r²SCAN single point with Bader charges (4 atoms, 14×14×14 k-mesh): 9 s on 4 vCPUs (AMD EPYC)."]}}